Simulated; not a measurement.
{"formula": "Ag2ScInSe4", "space_group": "I-4", "property": "phonon spectrum", "method": {"name": "harmonic phonons by finite displacements in r²SCAN+rVV10", "program": "The DFT code for the forces and phonopy 4.13 for the interpolation, with our own scripts for the force constants and sums", "known_error": "In our tests of r²SCAN on insulators without moments, the highest optical frequency at Γ, without any longitudinal shift, was typically 1.3% from the measured one (91 crystals) and the entropy at 298 K 1.2% (62), with nine in ten within about 6 and 4%, but one soft polar mode was 30% too low."}, "notes": ["The force constants are from frozen waves at 4 distinct wavevectors, on a superlattice that is at least 12 Å across.", "The LO–TO splitting is from Born charges and ε∞ found by perturbation theory with r²SCAN.", "The optical frequencies at Γ are without the shift of the longitudinal modes.", "The sums over the modes are given whether or not the crystal survives to each temperature, and leave out anharmonicity and thermal expansion.", "An instability between the calculated wavevectors could be missed, as could a weak one to a uniform strain.", "The Debye temperature is that of a Debye spectrum with the same mean frequency, and can lie far from the usual one, which rests on the sound waves.", "The dispersion's lines are in the reciprocal axes of the conventional cell, and run from Γ up to the wave that doubles the primitive cell. A point with * is interpolated, which is least sure for the lowest branches, and can make a real mode imaginary. At ζ = 0 the longitudinal modes have their shift for that direction.", "Wavevectors q are in the reciprocal axes of the conventional cell.", "The remaining notes are on the crystal's structure and ground state.", "r²SCAN+rVV10 puts Cu's and Ag's filled d levels too high, so such a compound's gap is typically 0.6 to 1.1 eV too narrow, and can close."], "structure": {"cell": {"a": 6.064, "c": 11.917}, "sites": [["Ag", "2a", 0, 0, 0], ["Ag", "2c", 0, 0.5, 0.25], ["Sc", "2b", 0, 0, 0.5], ["In", "2d", 0, 0.5, 0.75], ["Se", "8g", 0.241, 0.2488, 0.624]], "relaxed_in": "r²SCAN+rVV10", "starting_structure": "a calculated one from the Alexandria database"}, "values": {"has_imaginary_modes": false, "highest_frequency_cm-1": 299, "optical_frequencies_at_gamma_cm-1": [19, 19, 40, 52, 61, 61, 117, 117, 130, 148, 148, 152, 152, 166, 198, 202, 202, 208, 275, 275, 277], "highest_longitudinal_frequency_at_gamma_cm-1": 299, "frequencies_at_zone_boundary_cm-1": {"q = (1/2, 1/2, 0)": [15, 22, 28, 30, 32, 39, 48, 62, 99, 104, 113, 117, 147, 148, 150, 151, 178, 180, 205, 209, 214, 279, 282, 286], "q = (0, 0, 1)": [18, 18, 32, 32, 33, 42, 51, 51, 85, 104, 120, 120, 150, 151, 151, 151, 177, 180, 202, 202, 225, 279, 279, 297], "q = (1/2, 0, 1/2)": [20, 23, 29, 36, 45, 49, 57, 61, 88, 100, 117, 119, 141, 151, 152, 157, 170, 183, 205, 207, 217, 275, 281, 290]}, "dispersion_cm-1": {"(ζ, 0, 0)": {"ζ = 0": [0, 0, 0, 19, 19, 40, 52, 61, 63, 117, 119, 130, 148, 149, 152, 155, 166, 198, 202, 208, 209, 275, 277, 294], "ζ = 1/4*": [16, 18, 21, 27, 42, 44, 53, 60, 61, 113, 116, 128, 144, 149, 154, 155, 167, 190, 205, 207, 213, 275, 278, 292], "ζ = 1/2*": [20, 25, 28, 35, 47, 48, 54, 61, 85, 105, 111, 123, 141, 150, 152, 157, 169, 184, 205, 208, 216, 276, 282, 289], "ζ = 3/4*": [20, 25, 32, 34, 41, 44, 49, 58, 92, 105, 113, 120, 144, 151, 151, 155, 174, 180, 203, 206, 220, 279, 282, 290], "ζ = 1": [18, 18, 32, 32, 33, 42, 51, 51, 85, 104, 120, 120, 150, 151, 151, 151, 177, 180, 202, 202, 225, 279, 279, 297]}, "(ζ, ζ, 0)": {"ζ = 0": [0, 0, 0, 19, 19, 40, 52, 61, 63, 117, 119, 130, 148, 149, 152, 155, 166, 198, 202, 208, 209, 275, 277, 294], "ζ = 1/8*": [11, 16, 20, 22, 32, 42, 52, 60, 63, 115, 118, 129, 147, 147, 153, 156, 167, 193, 204, 208, 212, 276, 276, 293], "ζ = 1/4*": [18, 21, 26, 28, 43, 50, 54, 59, 67, 110, 115, 126, 145, 146, 154, 156, 169, 188, 206, 207, 214, 276, 279, 290], "ζ = 3/8*": [17, 24, 27, 30, 38, 44, 51, 61, 87, 106, 113, 121, 145, 147, 151, 154, 173, 185, 206, 208, 215, 278, 281, 287], "ζ = 1/2": [15, 22, 28, 30, 32, 39, 48, 62, 99, 104, 113, 117, 147, 148, 150, 151, 178, 180, 205, 209, 214, 279, 282, 286]}, "(0, 0, ζ)": {"ζ = 0": [0, 0, 0, 19, 19, 41, 53, 61, 61, 117, 117, 134, 148, 152, 152, 155, 166, 198, 202, 202, 215, 275, 275, 299], "ζ = 1/4*": [7, 7, 20, 20, 25, 40, 53, 60, 60, 117, 117, 131, 148, 152, 152, 154, 167, 194, 202, 202, 218, 276, 276, 299], "ζ = 1/2*": [14, 14, 22, 22, 35, 45, 56, 57, 57, 118, 118, 124, 149, 151, 151, 153, 170, 189, 202, 202, 221, 277, 277, 298], "ζ = 3/4*": [17, 17, 28, 28, 34, 44, 53, 53, 74, 113, 120, 120, 149, 151, 151, 151, 174, 183, 202, 202, 224, 278, 278, 297], "ζ = 1": [18, 18, 32, 32, 33, 42, 51, 51, 85, 104, 120, 120, 150, 151, 151, 151, 177, 180, 202, 202, 225, 279, 279, 297]}}, "density_of_states": {"bin_width_cm-1": 20, "percent_of_modes": [4, 15, 13, 3, 3, 11, 2, 17, 4, 4, 12, 0, 0, 5, 7]}, "mean_frequency_cm-1": 131, "mean_frequency_by_element_cm-1": {"Ag": 71, "Sc": 224, "In": 121, "Se": 141}, "debye_temperature_of_the_mean_frequency_K": 252, "widest_gap_cm-1": 50, "branch_groups": [{"branches": 12, "range_cm-1": [0, 134], "kinetic_energy_percent": {"Ag": 41, "Se": 37, "In": 15}}, {"branches": 4, "range_cm-1": [141, 157], "kinetic_energy_percent": {"Se": 75, "Ag": 24}}, {"branches": 5, "range_cm-1": [166, 225], "kinetic_energy_percent": {"Se": 74, "In": 24}}, {"branches": 3, "range_cm-1": [275, 299], "kinetic_energy_percent": {"Sc": 71, "Se": 28}}], "zero_point_energy_meV_per_atom": 24.4, "vibrational_free_energy_meV_per_atom": {"50 K": 22, "100 K": 14, "200 K": -15, "298 K": -55, "600 K": -222, "1000 K": -504}, "vibrational_entropy_J_per_K_mol_atoms": {"50 K": 10.2, "100 K": 20.4, "200 K": 34.7, "298 K": 44.0, "600 K": 61.0, "1000 K": 73.7}, "isochoric_heat_capacity_J_per_K_mol_atoms": {"50 K": 11.2, "100 K": 18.1, "200 K": 22.6, "298 K": 23.8, "600 K": 24.7, "1000 K": 24.8}, "isochoric_specific_heat_at_298_K_J_per_g_K": 0.276, "mean_on_site_force_constant_N_per_m": {"Ag": 48, "Sc": 156, "In": 137, "Se": 116}, "rms_displacement_along_one_axis_at_298_K_Å": {"Ag": 0.24, "Sc": 0.146, "In": 0.156, "Se": 0.171}, "rms_displacement_along_one_axis_at_0_K_Å": {"Ag": 0.061, "Sc": 0.053, "In": 0.046, "Se": 0.051}, "rms_displacement_by_axis_at_298_K_Å": {"Ag": {"c": 0.238, "perpendicular to c": 0.242}, "Sc": {"c": 0.138, "perpendicular to c": 0.15}, "In": {"c": 0.155, "perpendicular to c": 0.156}, "Se": {"c": 0.18, "perpendicular to c": 0.167}}}, "ground_state": {"method": "r²SCAN+rVV10", "program": "dft", "energy_above_hull_meV_per_atom": 99, "magnetic_order": "none"}, "notes_on_the_results": {"notes": ["The zone's boundary is listed only where a wave doubles the cell. The softest mode there has 64% of its kinetic energy on Ag and 32% on Se. Ag moves furthest."]}, "run_times": {"this_property": ["r²SCAN+rVV10 single point (8 atoms, 128 k-points): 15 s on 4 vCPUs (Intel Xeon).", "r²SCAN+rVV10 single point, 58 runs: from 7 s (8 atoms, 128 k-points) to 46 s (16 atoms, 64 k-points) on 16 vCPUs, summing to 25 min.", "r²SCAN DFPT permittivity and Born charges with their ground state (8 atoms, 75 k-points, further k-points of its own for the field's response): 35 s on 16 vCPUs (Intel Xeon).", "phonopy, phonon spectrum and thermal properties from given force constants (8 atoms): 3 s on 4 vCPUs (AMD EPYC).", "phonopy, phonon density of states from given force constants (8 atoms): 2 s on 4 vCPUs (AMD EPYC).", "phonopy, phonon dispersion from given force constants (8 atoms): 2 s on 4 vCPUs (AMD EPYC).", "Together these used 6.7 vCPU-hours."]}}